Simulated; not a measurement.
{"reaction": "La(OMe)3 + H2O → La(OH)(OMe)2 + MeOH", "what": "Exchange of OMe in trimethoxolanthanum with H2O, in the gas", "ligands": {"OMe": "methoxo", "OH": "hydroxo"}, "about": "Each species is calculated as one uncharged molecule in vacuum, in its lowest form found, whatever its form in a real solid, liquid or vapour. Molecules are chosen to fill series, and some have never been made.", "series": ["Exchange of OMe in M(OMe)3 with H2O, in the gas", "Exchange of X in LaX3 with H2O, in the gas"], "method": {"program": "The DFT code, in Gaussian basis sets, with all electrons and scalar relativity (X2C).", "structures": "Shapes, conformers and spins were searched with the learned potential OrbMol-v2. The lowest few of each spin were then relaxed in PBE0-D3(BJ), which also gave the harmonic vibrations. That used x2c-TZVPPall on C and H, and the energies' basis on other atoms.", "energies": "Single points on those structures, each with a search for lower electronic states, in x2c-TZVPPall (quadruple zeta from K on) with added diffuse functions, and with no counterpoise correction. Open shells are unrestricted, and so is a singlet where that lowers it. Each species has the spin that is lowest in ωB97M-V, which is the main method. ωB97M(2) is a double hybrid.", "CCSD(T)": "On restricted Hartree–Fock orbitals, in x2c-TZVPPall, plus MP2's change on going to x2c-QZVPPall with added diffuse functions. Hf to Hg instead have cc-pwCVTZ-PP and cc-pwCVQZ-PP, with core potentials. The valence is correlated, with any shells just under it, and the rest is frozen. It isn't extrapolated to a complete basis.", "thermal_terms": "An ideal gas at 1 bar, of rigid rotors with PBE0-D3(BJ)'s unscaled harmonic vibrations. The entropy of modes under about 100 cm⁻¹ is damped by Grimme's formula. Only one conformer counts, so entropies and free energies of floppy molecules are rough. All the methods share these terms, and the spin–orbit shift.", "charges_and_bond_orders": "Intrinsic charges and spin populations come from the DFT code's own form of intrinsic atomic orbitals, and bond orders are Wiberg–Mayer indices in similar orbitals.", "spin_orbit_coupling": "Its shift is that of self-consistent two-component PBE0, in a triple-zeta basis with spin–orbit core potentials on heavy atoms. A light degenerate radical has its first-order lowering instead, and a free F, Cl or Br atom has its hydride's shift plus that lowering (an atom's from the DFT code's built-in PBE atom)."}, "check_against_measurements": "This reaction counts as unchecked, as the check had too few cases like it. On 30 measured exchange enthalpies (nearly all the mean, per ligand, of replacing all of a centre's halides, methyls or hydrides with HF or water), ωB97M-V is off by a mean of 5 kJ/mol (11%), and passes the marks that were set beforehand.", "check_of_the_search": "Of 139 random reactions that were searched again, with 2.5 times the effort and other random starts, 0 of 263 species and 2 of 32 saddles came out over 4 kJ/mol lower. The largest fall in a barrier was 41 kJ/mol (13%). The reaction enthalpies moved by a mean of 0.1 kJ/mol (0.04%). That leaves out 1 whose repeat hadn't ended.", "products_less_reactants": {"enthalpy_at_298_K_kJ_per_mol": {"ωB97M-V": 4.3, "PBE0-D3(BJ)": 7.5, "r²SCAN-D4": 7.4, "ωB97M(2)": 5.7, "CCSD(T)": 6.7}, "agreement": "The 5 values agree on its sign. They span 3 kJ/mol, or 75% of ωB97M-V's.", "its_parts_kJ_per_mol": {"ωB97M-V electronic energy": 3.8, "spin–orbit shift": 0.0, "PBE0-D3(BJ) zero-point energy": 3.6, "heating to 298 K": -3.1}, "PBE0-D3(BJ)_entropy_at_298_K_J_per_mol_K": 21, "ωB97M-V_Gibbs_energy_at_1_bar_kJ_per_mol": {"298 K": -2, "500 K": -8, "700 K": -15}, "D3(BJ)_dispersion's_part_of_PBE0's_value_kJ_per_mol": 1.9}, "barrier": {"path": "One step, in the reactant's spin, in which one molecule of the co-reactant binds to the centre, and passes a hydrogen to the leaving ligand's donor atom. No other mechanism was searched, and one may be faster. Any complex of the two reactants isn't calculated here. Where a Lewis acid meets a base such as NH3 or H2O, the barrier from their complex can be higher by 100 kJ/mol or more.", "search": "It's the lowest found in 32 tries with the learned potential OrbMol-v2, refined in PBE0-D3(BJ). Only the potential's own saddle, which lies close by, was followed downhill to both sides.", "check_against_measurements": "This kind of step is unchecked, as the check had no such case. A check on 9 measured activation energies (of β-hydride elimination from alkyls of B, Al and Ga, and of the decay of SiH4, Si2H6 and GeH4) missed its marks, as only 5 gave a saddle in PBE0. With ωB97M-V added for such saddles, 9 of the same cases give one, and ωB97M-V is off by a mean of 10 kJ/mol (6.3%), and most on Si2H6, whose saddle lies under its products. Its changes between like molecules are 83% off, and too few are clear for a verdict.", "notes": ["The saddle lies below the separate reactants, which first bind to each other.", "In enthalpy the saddle lies below the separate products, so parting those takes more than this barrier."], "from_the_separate_reactants_to_the_saddle_without_tunnelling": {"enthalpy_at_298_K_kJ_per_mol": {"ωB97M-V": -63.3, "PBE0-D3(BJ)": -63.9, "r²SCAN-D4": -65.5, "ωB97M(2)": -63.4, "CCSD(T)": -65.4}, "agreement": "The 5 values agree on its sign. They span 2 kJ/mol, or 3% of ωB97M-V's.", "its_parts_kJ_per_mol": {"ωB97M-V electronic energy": -56.7, "spin–orbit shift": 0.2, "PBE0-D3(BJ) zero-point energy": -2.2, "heating to 298 K": -4.6}, "PBE0-D3(BJ)_entropy_at_298_K_J_per_mol_K": -143, "ωB97M-V_Gibbs_energy_at_1_bar_kJ_per_mol": {"298 K": -21, "500 K": 10, "700 K": 39}, "D3(BJ)_dispersion's_part_of_PBE0's_value_kJ_per_mol": -5.8}, "saddle_in_PBE0-D3(BJ)": {"imaginary_wavenumber_cm⁻¹": 734, "breaking": [{"bond": "O–H", "length_Å": 1.212, "order": 0.41}, {"bond": "La–O", "length_Å": 2.41, "order": 0.44}], "forming": [{"bond": "O–H", "length_Å": 1.209, "order": 0.4}, {"bond": "La–O", "length_Å": 2.443, "order": 0.42}], "moving_hydrogen's_intrinsic_charge_e": 0.37, "centre's_intrinsic_charge_e": 1.34, "atoms_Å": "La 0.000 0.000 0.000; C 2.217 1.148 -2.486; O 1.312 0.714 -1.528; H 1.951 2.142 -2.866; H 2.248 0.466 -3.346; H 3.235 1.210 -2.079; C 1.722 -1.361 2.755; O 0.994 -0.857 1.687; H 1.431 -2.393 2.986; H 1.564 -0.765 3.663; H 2.800 -1.362 2.544; C -2.861 2.370 0.365; O -2.015 1.258 0.400; H -3.241 2.557 -0.647; H -3.721 2.236 1.031; H -2.325 3.266 0.691; O -2.206 -0.847 -0.620; H -2.408 0.232 -0.105; H -2.869 -1.509 -0.437"}}, "rates": {"method": "Transition-state theory for this one path, with no tunnelling or recrossing, for a free precursor molecule in 100 Pa of the co-reactant. It's capped where the step or its reverse would outrun the collisions of hard spheres 5 Å across. Where the two bind by over about 90 kJ/mol, most of the precursor can be held as their complex, and reacts more slowly than this. It's the forward rate alone, in the high-pressure limit, so a small molecule at a reactor's pressure can be far slower, and a surface far faster. The rates aren't checked against measurements, and an error of 10 kJ/mol changes one 8-fold at 300 °C. The methods share their entropies, whose error can be tenfold too, and isn't in the spread.", "200 °C": "In every method it's at the cap that the reactants' meeting sets, 10^7.0 per s, so the energies don't limit it.", "300 °C": "In every method it's at the cap that the reactants' meeting sets, 10^6.9 per s, so the energies don't limit it.", "400 °C": "In every method it's at the cap that the reactants' meeting sets, 10^6.9 per s, so the energies don't limit it."}, "species": [{"species": "La(OMe)3", "name": "trimethoxolanthanum", "formula": "C3H9LaO3", "spin": "singlet", "starts_relaxed": {"by the learned potential": 32, "by DFT, until clearly higher": 1}, "in_PBE0-D3(BJ)": {"bonds_to_the_centre": [{"ligand": "OMe", "count": 3, "distances_Å": {"La–O": 2.146}, "bond_order": 0.99, "relaxed_force_constant_N_per_m": 229, "ligand's_intrinsic_charge_e": -0.42}], "angles_degrees": {"O–La–O": [115]}, "centre's_charge_e": {"intrinsic": 1.27, "Bader": 2.17}, "dipole_moment_D": 2.42, "highest_filled_level_eV": -7.01, "orbital_gap_eV": 5.83, "zero_point_energy_kJ_per_mol": 318.5, "entropy_at_298_K_J_per_mol_K": 486, "strongest_harmonic_infrared_bands_[cm⁻¹,km/mol]": [[177, 74], [395, 427], [1156, 1304], [2975, 490], [3032, 362]], "atoms_Å": "La 0.000 0.000 0.000; C 2.447 1.287 -2.188; O 1.464 0.703 -1.403; H 2.039 2.094 -2.811; H 2.908 0.553 -2.861; H 3.249 1.717 -1.575; C 1.411 -1.354 2.934; O 0.819 -0.919 1.757; H 1.052 -2.353 3.214; H 1.187 -0.681 3.771; H 2.503 -1.412 2.839; C -2.530 2.358 0.685; O -1.611 1.368 0.372; H -2.655 3.070 -0.142; H -3.518 1.932 0.904; H -2.220 2.932 1.568"}}, {"species": "H2O", "name": "water", "formula": "H2O", "smiles": "O", "spin": "singlet"}, {"species": "La(OH)(OMe)2", "name": "hydroxodimethoxolanthanum", "formula": "C2H7LaO3", "spin": "singlet", "starts_relaxed": {"by the learned potential": 32, "by DFT, until clearly higher": 1}, "in_PBE0-D3(BJ)": {"bonds_to_the_centre": [{"ligand": "OH", "count": 1, "distances_Å": {"La–O": 2.151}, "bond_order": 1.01, "relaxed_force_constant_N_per_m": 231, "ligand's_intrinsic_charge_e": -0.45}, {"ligand": "OMe", "count": 2, "distances_Å": {"La–O": 2.144}, "bond_order": 0.99, "relaxed_force_constant_N_per_m": 231, "ligand's_intrinsic_charge_e": -0.42}], "angles_degrees": {"O–La–O": [114, 116]}, "centre's_charge_e": {"intrinsic": 1.29, "Bader": 2.18}, "dipole_moment_D": 2.15, "highest_filled_level_eV": -7.09, "orbital_gap_eV": 5.93, "zero_point_energy_kJ_per_mol": 243.7, "entropy_at_298_K_J_per_mol_K": 457, "strongest_harmonic_infrared_bands_[cm⁻¹,km/mol]": [[396, 220], [1156, 656], [1185, 222], [2977, 319], [3033, 241]], "atoms_Å": "La 0.000 0.000 0.000; O -0.043 1.244 -1.755; H -0.017 1.659 -2.613; C -2.519 -2.464 0.085; O -1.569 -1.454 0.141; H -2.917 -2.692 1.083; H -3.368 -2.185 -0.552; H -2.096 -3.393 -0.317; C 3.168 -1.320 0.802; O 1.931 -0.736 0.568; H 3.667 -1.595 -0.137; H 3.076 -2.232 1.406; H 3.837 -0.635 1.338"}}, {"species": "MeOH", "name": "methanol", "formula": "CH4O", "smiles": "CO", "spin": "singlet"}], "run_times": ["search over shapes, conformers and spins, with the learned potential OrbMol-v2, 4 runs (3 to 16 atoms): 13 to 70 s each on 4 vCPUs (AMD EPYC).", "PBE0-D3(BJ) relaxations and vibrations, in the DFT code, 2 runs (13 to 16 atoms): 192 to 295 s each on 8 vCPUs (AMD EPYC).", "single points in four functionals, with PBE0's charges and bond orders, in the DFT code, 3 runs (13 to 19 atoms): 93 to 172 s each on 8 vCPUs (AMD EPYC).", "PBE0-D3(BJ) relaxations and vibrations, in the DFT code, 2 runs (3 to 6 atoms): 7 to 16 s each on 4 vCPUs (AMD EPYC).", "single points in four functionals, with PBE0's charges and bond orders, in the DFT code, 2 runs (3 to 6 atoms): 13 to 20 s each on 4 vCPUs (AMD EPYC).", "PBE0 single points without and with spin–orbit coupling, in the DFT code, 2 runs (16 to 19 atoms): 13 to 18 s each on 8 vCPUs (AMD EPYC).", "CCSD(T) in a triple-zeta basis, and MP2 in a quadruple-zeta one, in the DFT code, 2 runs (13 to 16 atoms): 130 to 493 s each on 16 vCPUs (AMD EPYC).", "PBE0 single points without and with spin–orbit coupling, in the DFT code, 3 runs (3 to 13 atoms): 3 to 14 s each on 4 vCPUs (AMD EPYC).", "CCSD(T) in a triple-zeta basis, and MP2 in a quadruple-zeta one, in the DFT code, 2 runs (3 to 6 atoms): 3 to 5 s each on 4 vCPUs (AMD EPYC).", "search for the saddle point, with the learned potential OrbMol-v2 (19 atoms): 320 s on 4 vCPUs (AMD EPYC).", "PBE0-D3(BJ) saddle search and vibrations, in the DFT code (19 atoms): 190 s on 8 vCPUs (AMD EPYC).", "CCSD(T) in a triple-zeta basis, and MP2 in a quadruple-zeta one, in the DFT code (19 atoms): 551 s on 32 vCPUs (AMD EPYC)."]}